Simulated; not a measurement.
{"formula": "NiAuSe2", "space_group": "P6_3/mmc", "property": "magnetic ground state among collinear orders", "method": {"name": "r²SCAN", "program": "dft", "known_error": "On metals of V to Ni other than oxides and halides in our tests, it told rightly whether a magnet has a net moment or is an antiferromagnet in 82 of 96, made strong magnets' net moments 14% too large on average, and gave moments to 13 of 22 that have no magnetic order. Its competing phases and elements may have used any of our builds. Put on one zero, their energies agreed within 0.13 meV per atom in nine of ten, but about one magnetic run in fifty ended in another state."}, "notes": ["The moments are spins alone, and a site's is that within a sphere whose radius is about 0.4 of its atom's shortest bond.", "The values with spin–orbit coupling rest on a further run, with no atom moved and the spins started along c. All the others leave it out.", "Plain r²SCAN's moments in the antiferromagnetic metals that we tested were about right where the measured ones are large, but 1 to 2 μB too high where those are about 2 μB or less. Plain r²SCAN also gives moments, small or large, to many metals that have no magnetic order.", "Without a U, r²SCAN can turn an insulating sulfide or selenide with moments into a metal, as r²SCAN did GaV₄S₈ in our tests, though most such metals had no gap in HSE06 either."], "caution": "Some of these results are doubtful; see the notes after them.", "structure": {"cell": {"a": 3.578, "c": 14.746}, "sites": [["Ni", "2a", 0, 0, 0], ["Au", "2c", "1/3", "2/3", 0.25], ["Se", "4f", "1/3", "2/3", 0.086]], "relaxed_in": "r²SCAN", "starting_structure": "a calculated one from the Alexandria database"}, "values": {"magnetic_order": "antiferromagnetic", "kind_of_order_is_decided_in_this_method": true, "net_moment_μB_per_formula_unit": 0.0, "site_moments_μB": {"Ni": [0.8, -0.8]}, "with_spin_orbit": {"sizes_of_spin_moments_μB": {"Ni": 0.8}}, "without_it_on_the_same_k_points": {"sizes_of_spin_moments_μB": {"Ni": 0.79}}, "list_of_orders": [{"order": "spins opposed in none of the Ni–Ni pairs at 3.59 Å and half at 7.36 Å", "energy_meV_per_magnetic_atom": -17.8}, {"order": "the ground state's order (spins opposed in none of the Ni–Ni pairs at 3.59 Å and all at 7.36 Å)", "energy_meV_per_magnetic_atom": -15.5}, {"order": "parallel spins", "energy_meV_per_magnetic_atom": 0}, {"order": "spins opposed in 1/3 of the Ni–Ni pairs at 3.59 Å and none at 7.36 Å", "energy_meV_per_magnetic_atom": 32}]}, "ground_state": {"method": "r²SCAN", "program": "dft", "energy_above_hull_meV_per_atom": 20}, "notes_on_the_results": {"notes": ["By their coarse meshes of k-points, the list's energies can be several meV off.", "Spins are parallel out to 7.16 Å, and opposed in all of the Ni–Ni pairs at 7.37 Å and in all at 8.20 Å. The spins form alternating (001) layers, 7.4 Å apart.", "This is the lowest state found from nine collinear starts. The list's distances and energies, per Ni, are from rougher runs with fewer k-points, on the structure relaxed from parallel spins. With the two compared states relaxed and with the full k-points, this state lies 37 meV per Ni below parallel spins. The order that is lowest in the list ends 23 meV per Ni above this one. The list leaves out further states, from +36 up."]}}